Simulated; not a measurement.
{"formula": "LaSbTe", "space_group": "P4/nmm", "property": "Raman spectrum", "method": {"name": "harmonic modes at Γ, from force constants by displacements in r²SCAN+rVV10", "program": "The DFT code, with our own scripts for the modes and their symmetries", "known_error": "In our tests on 8 metals, half of 23 measured Raman lines were met within 2.1%, but three were 13 to 15% off; none of those crystals had an imaginary mode at Γ."}, "notes": ["Only a few kinds of bond are examined in naming a mode's motion, so it may also stretch others.", "The lines' areas aren't calculated.", "A negative frequency is an imaginary one.", "The k-points can move a metal's low modes far: in our tests a denser mesh raised one by half in one metal, and made a large imaginary one real in another.", "The values leave out spin–orbit coupling."], "caution": "Some of these results are doubtful; see the notes after them.", "values": {"lines_allowed_by_symmetry": 6, "strongest_line_cm-1": null, "strongest_line_percent_of_area": null, "strongest_line_efficiency_1e-9_per_cm_per_sr": null, "total_efficiency_1e-9_per_cm_per_sr": null, "lines": [{"frequency_cm-1": -110, "symmetry": "Eg", "kinetic_energy_and_motion": "Sb 98%; stretches Sb–Sb"}, {"frequency_cm-1": 60, "symmetry": "Eg", "kinetic_energy_and_motion": "La 53%, Te 45%"}, {"frequency_cm-1": 89, "symmetry": "B1g", "kinetic_energy_and_motion": "Sb 100%"}, {"frequency_cm-1": 101, "symmetry": "A1g", "kinetic_energy_and_motion": "Te 95%; stretches La–Te"}, {"frequency_cm-1": 115, "symmetry": "A1g", "kinetic_energy_and_motion": "La 95%"}, {"frequency_cm-1": 139, "symmetry": "Eg", "kinetic_energy_and_motion": "Te 55%, La 45%; stretches La–Te"}], "optical_modes_by_where_symmetry_allows_them": {"Raman": "2A1g + B1g + 3Eg", "infrared": "2A2u + 2Eu"}}, "structure": {"origin_choice": 2, "cell": {"a": 4.397, "c": 9.637}, "sites": [["La", "2c", 0.25, 0.25, 0.2773], ["Sb", "2a", 0.75, 0.25, 0], ["Te", "2c", 0.25, 0.25, 0.6274]], "relaxed_in": "r²SCAN+rVV10", "starting_structure": "a calculated one from the Materials Project"}, "ground_state": {"method": "r²SCAN+rVV10", "program": "dft", "energy_above_hull_meV_per_atom": 0, "magnetic_order": "none"}, "notes_on_the_results": {"notes": ["In frozen waves, with the same functional and other k-points, the mode nearest to the one at 110i cm⁻¹ lies at 67i, so that frequency is doubtful.", "In r²SCAN+rVV10 the crystal has no gap, so any laser would be in resonance.", "An imaginary frequency means that in r²SCAN+rVV10 the crystal would distort along that vibration. Moving the atoms along the vibration at 110i cm⁻¹ would lower the space group to C2/m or P2_1/m, or further, depending on how its components are combined.", "Its harmonic spectrum, by frozen waves, has a mode of 68i cm⁻¹ at Z, so the crystal may distort at 0 K, and all of this is for the undistorted structure."]}, "run_times": {"this_property": ["r²SCAN+rVV10 finite-difference Γ-point phonons with their ground state (6 atoms, 486 k-points): 1.9 min on 16 vCPUs (AMD EPYC)."]}}